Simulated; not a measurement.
{"formula": "Y6InS4", "space_group": "Cmcm", "property": "band gap", "method": {"name": "HSE06, without phonons or spin–orbit coupling, but for the values that name the coupling", "program": "dft", "known_error": "In our tests HSE06 closed several narrow gaps, of up to 0.3 eV, and an optical one of 0.75 eV. A zero can also be false where the real crystal has a lower symmetry."}, "notes": ["The calculation keeps the crystal's symmetry, so it could miss a gap that needs orbitals or charges to order, or atoms to pair."], "structure": {"cell": {"a": 3.944, "b": 13.104, "c": 20.087}, "sites": [["Y", "4a", 0, 0, 0], ["Y", "4c", 0, 0.153, 0.25], ["Y", "8f", 0, 0.2708, 0.5846], ["Y", "8f", 0, 0.4597, 0.1588], ["In", "4c", 0, 0.835, 0.25], ["S", "8f", 0, 0.0935, 0.121], ["S", "8f", 0, 0.3623, 0.0391]], "relaxed_in": "r²SCAN", "starting_structure": "a calculated one from the Alexandria database"}, "values": {"band_gap_eV": 0.0, "band_gap_with_spin_orbit_eV": 0.0}, "ground_state": {"method": "r²SCAN", "program": "dft", "energy_above_hull_meV_per_atom": 0, "band_gap_eV": 0.0, "magnetic_order": "none"}, "notes_on_the_results": {"notes": ["When HSE06 is made self-consistent with spin–orbit coupling, there is still no gap."]}, "run_times": {"this_property": ["HSE06 single point with band energies (22 atoms, 40 k-points, bands at 10 k-points): 45 s on 32 vCPUs (AMD EPYC).", "r²SCAN+SOC single point with band energies (22 atoms, 54 k-points, with a search for the band edges over many further k-points): 35 s on 16 vCPUs (AMD EPYC).", "HSE06+SOC single point with band energies (22 atoms, 40 k-points, bands at 3 k-points): 20 min on 8 vCPUs (AMD EPYC).", "Together these used 3.2 vCPU-hours."]}}